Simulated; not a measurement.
{"formula": "Sr4Ti3VO12", "space_group": "I4/mmm", "property": "refractive index and optical absorption", "method": {"name": "r²SCAN+U by independent particles, moved to HSE06's gap, without excitons, local fields, phonons or spin–orbit coupling", "program": "dft", "known_error": "We have no test on magnets, and in our tests on 54 other crystals with direct gaps over 1.2 eV, it missed the refractive index measured below the gap by 3% on average."}, "notes": ["HSE06 can hold up moments and open a false gap in a compound that is really a metal, as many with one d electron or a mixed valence are.", "The onsets share the error of HSE06's gap. In our tests on seven magnetic oxides of Ti or V, HSE06's gap was 0.9 to 2.2 eV wider than the measured one.", "The remaining notes are on the crystal's structure and ground state.", "r²SCAN+U can choose the wrong magnetic order, or give one to a crystal that really has none.", "A U can give moments to a compound with one d electron that really has none, as it does the metal SrVO₃, and VO₂, whose ions really pair.", "With a U, an order of the d orbitals can distort a crystal far more than it really does."], "caution": "Some of these results are doubtful; see the notes after them.", "values": {"refractive_index_at_long_wavelengths": 2.23, "electronic_permittivity": 4.98, "refractive_index_at_589_nm": 2.33, "refractive_index_at_589_nm_by_polarisation": {"across c": 2.34, "along c": 2.33}, "abbe_number": null, "onset_of_direct_absorption_at_1_per_μm_eV": 2.89, "onset_above_band_gap_eV": 0.71, "onset_of_direct_absorption_at_10_per_μm_eV": 3.68, "direct_absorption_at_589_nm_per_μm": 0, "efficiency_of_an_ideal_solar_cell_0.5_μm_thick_by_direct_absorption_percent": 5.3}, "structure": {"cell": {"a": 7.781, "c": 7.817}, "sites": [["Sr", "8f", 0.25, 0.25, 0.25], ["Ti", "2a", 0, 0, 0], ["Ti", "4c", 0, 0.5, 0], ["V", "2b", 0, 0, 0.5], ["O", "4d", 0, 0.5, 0.25], ["O", "4e", 0, 0, 0.2495], ["O", "8i", 0.251, 0, 0], ["O", "8j", 0.2531, 0.5, 0]], "relaxed_in": "r²SCAN+U (U = 1.4 eV on Ti and 1 eV on V)", "starting_structure": "a calculated one from the Alexandria database"}, "ground_state": {"method": "r²SCAN+U", "program": "dft", "energy_above_hull_meV_per_atom": 5, "magnetic_order": "antiferromagnetic", "kind_of_order_is_decided_in_this_method": false}, "notes_on_the_results": {"notes": ["Every transition is moved up by 1.35 eV, which makes the least direct gap 2.27 eV, as in HSE06. The band gap in HSE06 is 2.18 eV, and without phonons nothing is absorbed between the two. The calculated cell, of 40 atoms, is nearly 8 copies of a smaller one, whose bands it folds together, so the least direct gap here may be an indirect gap of that smaller cell.", "The transition across r²SCAN+U's least direct gap is forbidden or nearly so: its Kane energy 2|p|²/m is under 0.01 eV. The first transition at that point whose mean Kane energy is 1 eV or more lies 1.79 eV higher.", "Direct absorption that is under 1 per μm, but can still matter in a thick piece, begins at the least direct gap of 2.27 eV.", "The polarisations' onsets lie close together: their spread, from where one reaches 1 per μm to where all do, is 0.06 eV.", "Up to 9 eV, the mean ε₂, smoothed by 0.1 eV, has peaks of 0.58 at 3.0 eV, 1.6 at 3.8 eV, 4.2 at 5.2 eV and 9.2 at 6.1 eV.", "The mean index rises by 0.0790 from 656 to 486 nm, for an Abbe number of 16.9, which doesn't count, since the crystal absorbs at or near those wavelengths.", "Sunlight (AM1.5G) offers 10.9 mA/cm² above the band gap of 2.18 eV, of which a film 500 nm thick on a mirror, with no reflection at its front, absorbs 3.1 by direct transitions. With only the radiative loss of a perfect absorber with that gap, a film's efficiency would be 5.3%. That is as uncertain as the absorption near the edge.", "The shift exceeds the gap that it corrects, so the strength of the absorption near the edge is uncertain. Where that absorption is strong, the index is uncertain too, even at long wavelengths. In a magnet one shift for all transitions is crude, and those within an ion's own shell, which colour many such crystals, are missing.", "The order of its spins splits polarisations that the given structure makes alike, so the spread of the onsets is unsure, and the birefringence may owe something to that order.", "The remaining notes are on the crystal's structure and ground state.", "The crystal's structure is within 0.1 Å of space group Im-3m.", "The crystal's relaxation began in space group Im-3m with 20 atoms in the primitive cell, and didn't keep that symmetry.", "The magnetic order is undecided, since the lowest states are too close to rank with confidence.", "The gap depends on the order: in r²SCAN+U and on the same k-points, another state, with a net moment of 1.0 μB per formula unit, has a gap that is 0.16 eV narrower."]}, "run_times": {"this_property": ["HSE06 single point with band energies (40 atoms, 18 k-points, bands at 7 k-points, spin-polarised): 64 s on 32 vCPUs (AMD EPYC).", "r²SCAN+U single point with independent-particle optics (40 atoms, 96 k-points, 48-point k-mesh for the optics, 349 bands, k·p interpolation between the k-points, spin-polarised): 2.8 min on 16 vCPUs (AMD EPYC).", "r²SCAN+U single point with independent-particle optics (40 atoms, 96 k-points, 1 k-point for the optics, 130 empty bands, spin-polarised): 87 s on 16 vCPUs (AMD EPYC).", "Together these used 1.7 vCPU-hours."]}}